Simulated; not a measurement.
{"material": "amorphous SiO₂/largely crystalline HfO₂ with an oxide layer of 75% Sn and 25% Ca", "family": "dipole layers between amorphous silica and largely crystalline hafnia", "design": {"dopant": "Ca", "codopant": "Sn", "share": 75}, "added_cations_1e14_per_cm2": {"Ca": 1.81, "Sn": 5.44}, "method": "Learned potentials made this structure. NEP89 quenched the two films, and PET-MAD relaxed them, and then, with every mass set to 25 u, melted the middle of the stack at 5000 K, held it at 3200 K for 4.5 ps, cooled it to 1400 K in 9 ps and then to 100 K, and relaxed it. r²SCAN at 500 eV (PAW, Γ point, dipole correction) then relaxed it for up to 12 steps, towards 0.12 eV/Å. Atoms tagged 0 stayed where the potentials put them, and those tagged 2 moved as one body. The undoped stacks' and crystalline oxides' values were calculated beforehand in the DFT code, with the same PAW files. A threshold shift is the vacuum step of a blank, which is the same stack with a layer of HfO₂, less this stack's.", "check_against_measurements": "This method missed its check: for six elements, differences between mean shifts were 0.32 V off, where 0.25 was allowed and predicting no change gives 0.44. That supports a large change's direction, and not its size. The other quantities are unchecked. No measured shift was compared for Ca. No measured shift was compared for Sn.", "limits": "There is no silicon channel, gate metal or fixed charge, and the layer was put at the interface by hand. The potentials have no explicit long-range electrostatics. PET-MAD's energies favour large dipoles more than r²SCAN's do, so it probably exaggerates differences between layers. The slab's free faces can set its gap. The melt's height is fixed by an assumed volume for each oxide, which the added thickness mostly repeats.", "note": "This is one small glass. Its step scatters from glass to glass by 0.6 to 1.2 V, depending on the layer, so only the mean of many is a prediction. A state's shares are as the DFT code divides it among the atoms, and another division would give other shares.", "zero_of_the_shifts": "The blank only adds HfO₂ to HfO₂, which should shift nothing, yet its vacuum step lies 0.26 ± 0.05 V from that of the stack with no layer, for an unknown cause. So the zero of these shifts is unsure by about that much, and those from the blank were mostly more negative than the measured ones. This layer's mean shift is negative from the blank and positive from the stack with no layer, so the calculation doesn't show which way it moves a threshold.", "threshold_shift_of_all_cells_V": {"mean": -0.205, "standard_error": 0.081, "cells": 120, "mean_from_the_stack_with_no_layer": 0.043}, "r2SCAN": {"vacuum_step_hafnia_less_silica_eV": -1.318, "slab_gap_eV": 2.276, "highest_filled_state_shares": {"O": 0.96, "Si": 0.0, "Hf": 0.04, "Sn": 0.0, "Ca": 0.0}, "lowest_empty_state_shares": {"O": 0.53, "Si": 0.02, "Hf": 0.04, "Sn": 0.41, "Ca": 0.0}, "threshold_shift_V": -0.504, "largest_force_left_eV_per_angstrom": 0.229, "dopants": {"Ca": {"effective_coordination_number": 5.65, "oxygen_bond_angstrom": 2.434, "share_of_its_oxygens_on_Si": 0.08, "share_of_its_oxygens_on_Hf": 0.92}, "Sn": {"effective_coordination_number": 4.62, "oxygen_bond_angstrom": 2.003, "share_of_its_oxygens_on_Si": 0.48, "share_of_its_oxygens_on_Hf": 0.43}}, "Si_O_Si_bridges": 41, "oxygens_on_one_Si": 14, "O_O_bonds": 0}, "structure_from_the_learned_potentials": {"cell_angstrom": [10.5, 10.5, 29.0], "elements": "O O Si O O O O O O Si Si Si Si O O Si O Si O O O Si Si O O Si O O Si O O O O Si O Si Si O O Si O O O O O O O O Si O O O Si O O O O Si Si Si Si O Si Si O O O O O Si O O Hf O O Hf O Hf Hf O O O Hf Hf O O Hf O Hf O Hf O O O Hf O Hf O O O O O Hf O O O O O O O O O O O O O O O O Hf O O Hf Hf O O O Hf O O Hf Hf O O O Hf O O Hf Hf O Hf Hf Hf Sn Sn O O O O O O Ca O Sn Sn O O O Ca O O O O Sn Sn", "tags": "1100100101001000111011101110101010011110011010010110010101100001001110102121212121212111222222121111122122221112111121111112112222112222122121221111111111111111111111", "positions_angstrom": [[1.498, 0.86, 11.694], [4.509, 8.154, 9.864], [0.344, 5.976, 6.146], [9.718, 9.804, 5.335], [4.665, 2.973, 10.741], [4.152, 6.838, 7.833], [7.251, 0.693, 5.219], [8.642, 5.254, 11.414], [0.529, 8.757, 7.454], [7.152, 0.145, 11.315], [0.458, 9.596, 8.826], [3.5, 6.407, 6.406], [4.83, 6.807, 10.734], [6.832, 5.11, 6.696], [0.654, 3.058, 7.878], [5.507, 4.121, 6.565], [6.948, 10.357, 9.711], [9.664, 9.023, 11.541], [7.998, 5.961, 8.934], [6.113, 8.684, 7.839], [2.6, 1.592, 9.47], [5.159, 4.043, 9.628], [8.895, 6.251, 12.683], [4.323, 5.068, 5.949], [1.872, 9.528, 9.738], [3.356, 3.273, 13.829], [3.876, 4.786, 14.228], [5.189, 3.599, 8.073], [1.089, 2.075, 9.076], [5.562, 2.706, 5.693], [7.707, 6.039, 13.78], [8.28, 10.356, 7.422], [6.821, 1.709, 11.635], [6.818, 10.139, 8.106], [4.544, 0.043, 5.303], [5.66, 2.74, 12.012], [8.829, 4.371, 17.276], [6.227, 9.863, 12.357], [8.708, 10.343, 11.716], [5.759, 1.071, 5.856], [3.595, 9.379, 7.453], [2.135, 7.15, 14.318], [6.725, 4.136, 10.04], [9.48, 6.137, 7.076], [8.815, 7.742, 12.044], [8.721, 3.647, 7.427], [3.735, 7.748, 5.444], [9.89, 9.0, 9.895], [0.486, 8.895, 5.819], [0.543, 2.826, 10.442], [0.516, 9.014, 12.416], [1.92, 6.02, 6.624], [4.563, 8.34, 8.257], [10.188, 2.386, 12.934], [1.916, 9.595, 5.375], [4.386, 5.425, 9.957], [0.292, 7.362, 5.25], [2.526, 0.3, 10.534], [7.464, 5.529, 10.382], [8.717, 0.44, 5.951], [3.476, 9.358, 5.825], [0.119, 4.393, 5.668], [10.071, 3.192, 6.662], [0.977, 2.364, 11.964], [9.642, 1.796, 5.949], [0.574, 0.648, 8.45], [3.038, 2.77, 15.327], [0.306, 2.816, 19.806], [4.091, 6.909, 12.136], [8.234, 5.179, 7.564], [6.442, 6.667, 10.904], [5.866, 0.78, 7.452], [6.632, 5.81, 22.254], [8.18, 2.876, 17.596], [4.883, 6.924, 21.963], [6.431, 1.776, 16.55], [6.631, 4.437, 23.726], [4.835, 5.953, 19.628], [1.385, 3.147, 23.354], [2.627, 5.79, 17.045], [3.134, 4.438, 23.725], [5.528, 0.454, 15.215], [8.383, 8.397, 23.35], [5.682, 9.072, 16.012], [1.386, 9.652, 21.767], [6.723, 5.879, 20.216], [8.406, 6.799, 19.506], [4.706, 2.069, 17.455], [3.132, 5.81, 22.252], [3.132, 9.687, 23.726], [10.133, 0.564, 22.25], [10.133, 4.44, 23.727], [3.133, 1.997, 23.781], [6.633, 7.247, 23.779], [1.155, 4.501, 19.477], [1.384, 4.401, 21.77], [1.481, 10.007, 19.634], [10.372, 4.25, 17.799], [9.088, 0.33, 17.567], [8.147, 5.678, 17.929], [1.767, 8.269, 18.896], [8.381, 4.402, 21.771], [8.383, 3.146, 23.354], [10.132, 5.911, 20.103], [10.133, 1.999, 23.778], [3.132, 7.246, 23.777], [4.883, 1.675, 21.964], [10.133, 7.25, 23.778], [1.733, 9.042, 16.264], [2.695, 10.424, 14.118], [6.947, 8.5, 19.612], [8.381, 9.651, 21.766], [1.394, 0.737, 18.125], [0.353, 2.178, 16.108], [4.53, 2.194, 13.17], [3.379, 0.278, 20.046], [8.382, 6.926, 21.962], [10.052, 0.209, 20.077], [6.531, 0.577, 20.138], [5.184, 9.643, 19.281], [2.976, 5.53, 20.188], [6.496, 10.405, 17.756], [9.381, 8.972, 16.502], [6.633, 0.561, 22.254], [7.582, 8.6, 15.99], [2.577, 3.459, 18.366], [10.132, 9.69, 23.72], [1.384, 8.397, 23.35], [4.883, 9.648, 21.769], [1.384, 1.678, 21.963], [8.2, 10.103, 19.328], [10.315, 1.967, 18.041], [4.884, 4.399, 21.768], [6.634, 1.997, 23.78], [6.634, 9.688, 23.725], [4.884, 8.394, 23.352], [10.044, 10.194, 14.889], [8.383, 1.678, 21.962], [3.133, 0.561, 22.254], [2.908, 7.788, 17.317], [1.383, 6.927, 21.962], [3.773, 4.064, 16.848], [10.132, 5.812, 22.254], [4.884, 3.146, 23.352], [0.6, 5.758, 15.035], [9.702, 1.64, 14.656], [10.264, 7.6, 15.353], [10.348, 5.803, 13.202], [7.802, 2.175, 14.801], [8.927, 4.564, 15.651], [5.901, 3.686, 15.844], [5.036, 4.54, 18.363], [2.809, 0.742, 16.353], [2.146, 3.243, 12.742], [7.272, 4.224, 14.479], [4.49, 10.402, 13.174], [3.904, 0.008, 11.266], [6.282, 4.003, 12.769], [9.23, 8.394, 18.495], [4.363, 2.551, 19.61], [4.454, 7.718, 18.929], [4.167, 9.55, 17.393], [4.655, 7.18, 16.051], [4.836, 8.677, 14.166], [1.214, 8.997, 14.272], [4.076, 6.802, 14.086]]}, "structure_after_r2SCAN": {"cell_angstrom": [10.5, 10.5, 29.0], "elements": "O O Si O O O O O O Si Si Si Si O O Si O Si O O O Si Si O O Si O O Si O O O O Si O Si Si O O Si O O O O O O O O Si O O O Si O O O O Si Si Si Si O Si Si O O O O O Si O O Hf O O Hf O Hf Hf O O O Hf Hf O O Hf O Hf O Hf O O O Hf O Hf O O O O O Hf O O O O O O O O O O O O O O O O Hf O O Hf Hf O O O Hf O O Hf Hf O O O Hf O O Hf Hf O Hf Hf Hf Sn Sn O O O O O O Ca O Sn Sn O O O Ca O O O O Sn Sn", "tags": "1100100101001000111011101110101010011110011010010110010101100001001110102121212121212111222222121111122122221112111121111112112222112222122121221111111111111111111111", "positions_angstrom": [[1.432, 0.818, 11.651], [4.522, 8.134, 9.868], [0.344, 5.976, 6.146], [9.718, 9.804, 5.335], [4.624, 2.923, 10.689], [4.152, 6.838, 7.833], [7.251, 0.693, 5.219], [8.63, 5.161, 11.43], [0.529, 8.757, 7.454], [7.108, 0.052, 11.319], [0.458, 9.596, 8.826], [3.5, 6.407, 6.406], [4.818, 6.764, 10.702], [6.832, 5.11, 6.696], [0.654, 3.058, 7.878], [5.507, 4.121, 6.565], [6.947, 10.33, 9.714], [9.628, 8.928, 11.485], [8.006, 5.915, 8.966], [6.113, 8.684, 7.839], [2.574, 1.607, 9.481], [5.148, 4.011, 9.613], [8.875, 6.114, 12.72], [4.323, 5.068, 5.949], [1.864, 9.51, 9.723], [3.239, 3.152, 13.705], [3.719, 4.664, 14.183], [5.189, 3.599, 8.073], [1.066, 2.072, 9.062], [5.562, 2.706, 5.693], [7.672, 5.918, 13.796], [8.28, 10.356, 7.422], [6.759, 1.611, 11.66], [6.818, 10.139, 8.106], [4.544, 0.043, 5.303], [5.601, 2.67, 11.955], [8.715, 4.094, 17.121], [6.182, 9.735, 12.335], [8.658, 10.223, 11.752], [5.759, 1.071, 5.856], [3.595, 9.379, 7.453], [1.892, 7.087, 14.118], [6.707, 4.077, 10.059], [9.48, 6.137, 7.076], [8.894, 7.618, 12.108], [8.721, 3.647, 7.427], [3.735, 7.748, 5.444], [9.849, 8.976, 9.852], [0.486, 8.895, 5.819], [0.443, 2.787, 10.407], [0.551, 8.94, 12.236], [1.92, 6.02, 6.624], [4.563, 8.34, 8.257], [10.075, 2.268, 12.885], [1.916, 9.595, 5.375], [4.385, 5.394, 9.916], [0.292, 7.362, 5.25], [2.499, 0.293, 10.508], [7.449, 5.466, 10.396], [8.717, 0.44, 5.951], [3.476, 9.358, 5.825], [0.119, 4.393, 5.668], [10.071, 3.192, 6.662], [0.861, 2.303, 11.908], [9.642, 1.796, 5.949], [0.574, 0.648, 8.45], [2.872, 2.594, 15.166], [0.198, 2.444, 19.628], [3.993, 6.784, 12.066], [8.234, 5.179, 7.564], [6.426, 6.603, 10.931], [5.866, 0.78, 7.452], [6.38, 5.41, 22.096], [8.027, 2.615, 17.43], [4.631, 6.523, 21.805], [6.311, 1.585, 16.453], [6.379, 4.037, 23.568], [4.592, 5.954, 19.517], [1.133, 2.746, 23.196], [2.013, 5.586, 16.418], [2.882, 4.037, 23.567], [5.35, 0.304, 15.097], [8.132, 7.996, 23.192], [5.448, 8.914, 15.93], [1.134, 9.252, 21.609], [6.468, 5.514, 20.045], [8.147, 6.43, 19.366], [4.599, 2.058, 17.382], [2.88, 5.41, 22.094], [2.881, 9.287, 23.568], [9.881, 0.163, 22.092], [9.881, 4.04, 23.569], [2.881, 1.596, 23.623], [6.381, 6.846, 23.621], [0.94, 4.177, 19.364], [1.133, 4.001, 21.612], [1.182, 9.678, 19.491], [10.233, 3.937, 17.661], [8.802, 0.051, 17.46], [7.964, 5.36, 17.751], [1.281, 7.998, 18.572], [8.129, 4.001, 21.613], [8.132, 2.746, 23.196], [9.876, 5.534, 19.932], [9.881, 1.598, 23.62], [2.88, 6.846, 23.619], [4.631, 1.275, 21.806], [9.881, 6.849, 23.62], [1.569, 8.939, 16.015], [2.624, 10.457, 13.999], [6.502, 8.159, 19.39], [8.13, 9.251, 21.608], [1.144, 0.407, 17.984], [0.187, 1.806, 15.963], [4.446, 2.133, 13.088], [3.086, -0.037, 19.9], [8.131, 6.526, 21.804], [9.78, -0.135, 19.916], [6.27, 0.253, 19.998], [4.848, 9.445, 19.159], [2.82, 5.166, 20.009], [6.202, 10.228, 17.591], [9.124, 8.726, 16.398], [6.381, 0.16, 22.096], [7.337, 8.424, 15.816], [2.418, 3.336, 18.119], [9.88, 9.289, 23.562], [1.132, 7.996, 23.192], [4.631, 9.248, 21.611], [1.133, 1.278, 21.805], [7.9, 9.756, 19.204], [10.092, 1.649, 17.9], [4.632, 3.999, 21.61], [6.382, 1.596, 23.622], [6.382, 9.287, 23.567], [4.632, 7.994, 23.194], [9.862, 9.864, 14.688], [8.131, 1.277, 21.804], [2.881, 0.16, 22.096], [2.585, 7.642, 17.113], [1.131, 6.526, 21.804], [3.682, 3.867, 16.634], [9.88, 5.412, 22.096], [4.632, 2.745, 23.194], [0.561, 5.719, 15.051], [9.523, 1.341, 14.494], [9.992, 7.104, 15.825], [10.296, 5.532, 13.292], [7.655, 1.948, 14.69], [8.938, 4.266, 15.508], [5.816, 3.507, 15.71], [4.72, 4.822, 17.995], [2.575, 0.642, 16.277], [2.02, 3.214, 12.648], [7.22, 4.065, 14.396], [4.466, 10.348, 13.135], [3.871, -0.007, 11.245], [6.208, 3.94, 12.713], [8.837, 8.093, 18.39], [4.104, 2.513, 19.569], [3.868, 7.622, 18.883], [3.873, 9.362, 17.238], [4.342, 7.016, 15.962], [4.59, 8.561, 14.082], [1.23, 9.053, 14.045], [3.861, 6.683, 13.981]]}, "run_times": ["melt and quench of 2 cells with the learned potential PET-MAD, 64 runs (166 atoms): 2,030 to 5,473 s each on 4 vCPUs (AMD EPYC, Intel Xeon).", "r²SCAN relaxation, 126 runs (166 atoms): 122 to 878 s each on 16 vCPUs (AMD EPYC, Intel Xeon).", "HSE06 single point, 4 runs (166 atoms): 543 to 712 s each on 16 vCPUs (AMD EPYC, Intel Xeon)."]}